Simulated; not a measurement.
{"formula": "Zr4C2SbP", "space_group": "P-6m2", "property": "optical response and colour of a metal", "method": {"name": "r²SCAN", "program": "dft", "known_error": "In our tests on 21 metals, its reflectance near 633 nm missed the measured one by 4 percentage points in the median, but by 19 to 28 in copper, TiN and AuAl₂, and in an earlier test by 38 in VN."}, "notes": ["The spectrum is that of independent particles, without local fields or spin–orbit coupling. The free electrons' damping isn't calculated, but taken as 0.1 eV. The transitions between bands are smeared by 0.1 eV, and their lifetimes, which would smooth peaks and dips, are left out.", "A reflectance is a flat surface's at normal incidence, and the colour is that of its mirror reflection in daylight. They and ε are means over polarisations. The film is free-standing and has that mean ε, and the sunlight is AM1.5G. The sphere is far smaller than the wavelength, and a value for a range is a mean over photon energy. The dip is the lowest clear local minimum from 390 to 750 nm, and its place is only rough.", "The lowest plasmon is taken as the first energy at which ε₁ rises through zero with an ε₂ under 2, or under 5 if that zero is sharp. The strongest peak of energy loss can lie far higher. Over 8 eV ε₁ often grazes zero, so the plasmon can be many eV wide, and another zero could have counted. Its energy hasn't been tested against measurement."], "structure": {"cell": {"a": 3.449, "c": 13.128}, "sites": [["Zr", "2g", 0, 0, 0.3648], ["Zr", "2h", "1/3", "2/3", 0.174], ["C", "2i", "2/3", "1/3", 0.2667], ["Sb", "1a", 0, 0, 0], ["P", "1d", "1/3", "2/3", 0.5]], "relaxed_in": "r²SCAN", "starting_structure": "a calculated one from the Open Quantum Materials Database"}, "values": {"unscreened_plasma_energy_of_free_electrons_eV": 3.15, "least_unscreened_plasma_energy_over_polarisations_eV": 1.36, "polarisation_of_plasmon_and_onset": "across c", "lowest_plasmon_eV": 18.63, "interband_onset_eV": null, "reflectance_percent": {"450 nm": 40, "550 nm": 48, "633 nm": 56, "650 nm": 56}, "permittivity_at_633_nm": {"ε1": -2.5, "ε2": 17}, "dip_in_reflectance": {"wavelength_nm": 420, "reflectance_percent": 38}, "interband_ε2": {"0.5 eV": 60, "0.75 eV": 46, "1 eV": 40, "1.25 eV": 42, "1.5 eV": 23, "2 eV": 16, "3 eV": 11, "5 eV": 9.7}, "plasmonic_quality_−ε1/ε2_at_633_nm": 0.14, "colour_CIELAB": {"L*": 76, "a*": 2, "b*": 9, "C*": 10}, "sunlight_absorbed_by_an_opaque_piece_percent": 44, "daylight_through_a_10_nm_film_percent": 32, "width_of_hyperbolic_range_eV": 0.01, "absorption_of_a_small_sphere_in_water_um2_per_um3": {"400 to 700 nm": 17, "700 to 1350 nm": 4.7}, "mean_interband_ε2_from_800_to_2500_nm": 42}, "ground_state": {"method": "r²SCAN", "program": "dft", "energy_above_hull_meV_per_atom": 72, "magnetic_order": "none"}, "notes_on_the_results": {"notes": ["The free electrons' plasma energy is 3.15 eV (3.7 across c and 1.4 along c). The plasmon is given for light polarised across c, where the crystal conducts best. That polarisation's ε₁ first rises through zero at 0.45 eV, but with an ε₂ of 52 that is too damped to count as a plasmon. The lowest zero that is sharp, or has little loss, is the plasmon at 18.63 eV.", "Up to 8 eV, the mean ε₂ of the transitions between bands has local peaks of 60 at 0.6 eV and 16 at 3.4 eV. For light polarised across c, the ε₂ of the transitions between bands is already over 1 at 0.3 eV, the lowest energy that is looked at, so no onset is given. A clear window, in which it stays under 1 just above the plasmon, is looked for only where the plasmon lies under 5 eV.", "At 633 nm, by axis, ε is −6.8 + 17i across c and 6.2 + 18i along c. Depending on the polarisation, it reflects 60% across c and 48% along c, a contrast of 12 points.", "Between 0.5 and 5 eV, a small sphere of it in water absorbs with its most prominent peak at 2.69 eV, where its cross-section for each volume is 22 μm² per μm³ and ε is 1.1 + 8.8i for the polarisation that absorbs most. By 5 eV that cross-section has risen further, to 48. The sphere's plasmon needs ε₁ near −3.5 and a small ε₂.", "From 1.19 eV to 2.56 eV, ε₁ is negative for one polarisation and positive for another, and that is the widest of several such stretches. But to count as hyperbolic it has to be larger in size than ε₂ in both, and no such range is 0.05 eV wide. Within that stretch it comes nearest at 2.09 eV, where ε is −5.6 + 13i across c and 6.9 + 16i along c."]}, "run_times": {"this_property": ["r²SCAN single point with independent-particle optics (8 atoms, 676 k-points, 100 bands, k·p interpolation between the k-points): 81 s on 4 vCPUs (Intel Xeon)."]}}